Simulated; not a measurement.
{"series": "Al(C2H5)Cl* → Al(C2H5)* + Cl*, on the clean faces of conductors", "what_changes": "the face", "about": "These values are gathered from the members' own records, and the series may have further members that aren't given here. A pair of members is compared in the methods that have both. The methods disagree on it if two put it in opposite orders, each by more than any stated margin, and it's otherwise too close to tell if one is within that margin. Signs are counted likewise. A percentage is null where the mean size is within the margin. Agreement between methods doesn't show that they're right.", "quantities": [{"quantity": "the reaction's energy, in eV", "methods_and_checks": ["Plane-wave PAW DFT. rev-vdW-DF2 made the structures and vibrations, from starts that learned potentials proposed, and r²SCAN+rVV10, optB88-vdW and RPBE are single points on those structures. optB88-vdW is close kin to rev-vdW-DF2, so their agreement shows little, and RPBE has no dispersion, so it binds large fragments too weakly. A star marks what is adsorbed. Each fragment is alone in its cell on a clean face, where a film that grows is crowded and rough. Energies are electronic, with no zero-point energy unless they say so. Against 9 binding energies of H, O and small molecules on Ru, Rh and Ir, derived from measurements, the mean absolute error was 0.33 eV (29% of the mean size) in rev-vdW-DF2, 0.49 (43%) in r²SCAN+rVV10, 0.33 (29%) in optB88-vdW and 0.29 (25%) in RPBE. In rev-vdW-DF2, all of them were too strong. RPBE's error is mostly that of NH₃ and two alkanes, which it binds too weakly or not at all. In rev-vdW-DF2, 7 differences between them of over 0.2 eV (0.61 on average) were 25% off, and 100% had the right sign. So rev-vdW-DF2 missed our pass mark (0.2 eV and 25%, with differences under 50% off and 85% right in sign). Trends between faces are barely tested. No measured case had a halogen, a precursor or a large ligand, or was on Mo or a compound. In all 26 whole reactions that were checked against tabulated enthalpies (of metal halides, carbonyls and RuO₄), all four methods put the way from the gaseous precursor to the film too far uphill, by a mean 1.6 to 1.9 eV a molecule (47% to 57% of the mean size). Their spread doesn't show this error, and how it's shared among the steps is unknown."], "members": [{"member": "Al₃Sc(111)", "rev-vdW-DF2": 0.04, "r²SCAN+rVV10": 0.0, "optB88-vdW": 0.06, "RPBE": 0.06}, {"member": "Al₃Ta(110)", "rev-vdW-DF2": 0.46, "r²SCAN+rVV10": 0.53, "optB88-vdW": 0.47, "RPBE": 0.37}, {"member": "Al₃Ti(110)", "rev-vdW-DF2": 0.27, "r²SCAN+rVV10": 0.27, "optB88-vdW": 0.28, "RPBE": 0.17}, {"member": "CoAl(110)", "rev-vdW-DF2": -0.24, "r²SCAN+rVV10": -0.3, "optB88-vdW": -0.18, "RPBE": -0.2}, {"member": "D0₂₃-ZrAl₃(110)", "rev-vdW-DF2": -0.06, "r²SCAN+rVV10": -0.12, "optB88-vdW": -0.02, "RPBE": -0.13}, {"member": "IrAl(110)", "rev-vdW-DF2": 0.13, "r²SCAN+rVV10": 0.06, "optB88-vdW": 0.21, "RPBE": 0.12}, {"member": "NiAl(100)", "rev-vdW-DF2": -0.54, "r²SCAN+rVV10": -0.6, "optB88-vdW": -0.54, "RPBE": -0.64}, {"member": "NiAl(110)", "rev-vdW-DF2": 0.43, "r²SCAN+rVV10": 0.35, "optB88-vdW": 0.49, "RPBE": 0.46}, {"member": "Ni₂Al₃(10-11)", "rev-vdW-DF2": -0.45, "r²SCAN+rVV10": -0.48, "optB88-vdW": -0.46, "RPBE": -0.55}, {"member": "RhAl(110)", "rev-vdW-DF2": -0.02, "r²SCAN+rVV10": -0.12, "optB88-vdW": 0.05, "RPBE": 0.01}, {"member": "RuAl(100)", "rev-vdW-DF2": 0.41, "r²SCAN+rVV10": 0.63, "optB88-vdW": 0.44, "RPBE": 0.39}, {"member": "RuAl(110)", "rev-vdW-DF2": -0.03, "r²SCAN+rVV10": -0.05, "optB88-vdW": 0.01, "RPBE": -0.12}, {"member": "γ-TiAl(110)", "rev-vdW-DF2": 0.15, "r²SCAN+rVV10": 0.17, "optB88-vdW": 0.16, "RPBE": 0.12}, {"member": "η₂-CuAl(001)", "rev-vdW-DF2": 0.11, "r²SCAN+rVV10": 0.24, "optB88-vdW": 0.06, "RPBE": -0.05}, {"member": "θ-CuAl₂(001)", "rev-vdW-DF2": 0.23, "r²SCAN+rVV10": 0.22, "optB88-vdW": 0.32, "RPBE": 0.18}, {"member": "θ-CuAl₂(101)", "rev-vdW-DF2": 0.0, "r²SCAN+rVV10": -0.18, "optB88-vdW": 0.09, "RPBE": -0.07}], "agreement": {"margin": 0.05, "all methods but RPBE": {"on_each_member's_sign": {"agree": 11, "disagree": 1, "too_close_to_tell": 4}, "on_each_pair's_order": {"agree": 97, "disagree": 4, "too_close_to_tell": 19}}, "all methods": {"on_each_member's_sign": {"agree": 10, "disagree": 1, "too_close_to_tell": 5}, "on_each_pair's_order": {"agree": 95, "disagree": 9, "too_close_to_tell": 16}}, "r²SCAN+rVV10 against rev-vdW-DF2": {"on_each_member's_sign": {"agree": 12, "disagree": 0, "too_close_to_tell": 4}, "on_each_pair's_order": {"agree": 102, "disagree": 1, "too_close_to_tell": 17}, "mean_difference": -0.0169, "mean_absolute_difference_as_percent_of_the_mean_size": 32.2, "mean_absolute_difference_in_changes_between_members_as_percent_of_their_mean_size": 30.9}, "optB88-vdW against rev-vdW-DF2": {"on_each_member's_sign": {"agree": 11, "disagree": 0, "too_close_to_tell": 5}, "on_each_pair's_order": {"agree": 101, "disagree": 0, "too_close_to_tell": 19}, "mean_difference": 0.0344, "mean_absolute_difference_as_percent_of_the_mean_size": 18.8, "mean_absolute_difference_in_changes_between_members_as_percent_of_their_mean_size": 13.8}, "RPBE against rev-vdW-DF2": {"on_each_member's_sign": {"agree": 11, "disagree": 0, "too_close_to_tell": 5}, "on_each_pair's_order": {"agree": 101, "disagree": 2, "too_close_to_tell": 17}, "mean_difference": -0.0481, "mean_absolute_difference_as_percent_of_the_mean_size": 28.3, "mean_absolute_difference_in_changes_between_members_as_percent_of_their_mean_size": 20.8}}}, {"quantity": "the barrier, as the rise from the reactants to the highest of them, the top and the products, in eV", "methods_and_checks": ["Plane-wave PAW DFT. rev-vdW-DF2 made the structures and vibrations, from starts that learned potentials proposed, and r²SCAN+rVV10, optB88-vdW and RPBE are single points on those structures. optB88-vdW is close kin to rev-vdW-DF2, so their agreement shows little, and RPBE has no dispersion, so it binds large fragments too weakly. A star marks what is adsorbed. Each fragment is alone in its cell on a clean face, where a film that grows is crowded and rough. Energies are electronic, with no zero-point energy unless they say so. Against 15 barriers of small molecules on Ru, Rh, Ir and NiAl, derived from measurements (three are those of functionals that match molecular beams, one of them RPBE), the mean absolute error was 0.41 eV (46% of the mean size) in rev-vdW-DF2, 0.50 (55%) in r²SCAN+rVV10, 0.35 (39%) in optB88-vdW and 0.16 (18%) in RPBE. On average rev-vdW-DF2 put the 7 from the gas 0.56 eV (77%) too low, the 5 splittings on the surface 0.29 eV (31%) too low and the 3 recombinations 0.28 eV (22%) too high. In rev-vdW-DF2, 29 differences between them of over 0.2 eV (0.87 on average) were 58% off, and 86% had the right sign. So rev-vdW-DF2 missed our pass mark (0.2 eV and 25%, with differences under 50% off and 85% right in sign). RPBE met it. Trends between faces are barely tested. No measured case had a halogen, a precursor or a large ligand, or was on Mo or a silicide. In all 26 whole reactions that were checked against tabulated enthalpies (of metal halides, carbonyls and RuO₄), all four methods put the way from the gaseous precursor to the film too far uphill, by a mean 1.6 to 1.9 eV a molecule (47% to 57% of the mean size). Their spread doesn't show this error, and how it's shared among the steps is unknown."], "members": [{"member": "Al₃Sc(111)", "rev-vdW-DF2": 0.21, "r²SCAN+rVV10": 0.21, "optB88-vdW": 0.2, "RPBE": 0.15}, {"member": "Al₃Ta(110)", "note": "In DFT a rough band between a minimum of the reactants and one of the products showed no saddle above both, so the top is the highest minimum on it.", "rev-vdW-DF2": 0.46, "r²SCAN+rVV10": 0.53, "optB88-vdW": 0.47, "RPBE": 0.37}, {"member": "Al₃Ti(110)", "rev-vdW-DF2": 0.27, "r²SCAN+rVV10": 0.27, "optB88-vdW": 0.28, "RPBE": 0.18}, {"member": "CoAl(110)", "rev-vdW-DF2": 0.12, "r²SCAN+rVV10": 0.13, "optB88-vdW": 0.16, "RPBE": 0.15}, {"member": "D0₂₃-ZrAl₃(110)", "rev-vdW-DF2": 0.12, "r²SCAN+rVV10": 0.16, "optB88-vdW": 0.13, "RPBE": 0.1}, {"member": "IrAl(110)", "rev-vdW-DF2": 0.19, "r²SCAN+rVV10": 0.15, "optB88-vdW": 0.23, "RPBE": 0.22}, {"member": "NiAl(100)", "rev-vdW-DF2": 0.11, "r²SCAN+rVV10": 0.18, "optB88-vdW": 0.09, "RPBE": 0.08}, {"member": "NiAl(110)", "note": "In DFT a rough band between a minimum of the reactants and one of the products showed no saddle above both, so the top is the highest minimum on it.", "rev-vdW-DF2": 0.44, "r²SCAN+rVV10": 0.39, "optB88-vdW": 0.49, "RPBE": 0.47}, {"member": "Ni₂Al₃(10-11)", "rev-vdW-DF2": 0.03, "r²SCAN+rVV10": 0.07, "optB88-vdW": 0.02, "RPBE": 0.0}, {"member": "RhAl(110)", "rev-vdW-DF2": 0.09, "r²SCAN+rVV10": 0.04, "optB88-vdW": 0.12, "RPBE": 0.12}, {"member": "RuAl(100)", "rev-vdW-DF2": 0.58, "r²SCAN+rVV10": 0.73, "optB88-vdW": 0.55, "RPBE": 0.53}, {"member": "RuAl(110)", "rev-vdW-DF2": 0.13, "r²SCAN+rVV10": 0.14, "optB88-vdW": 0.14, "RPBE": 0.0}, {"member": "γ-TiAl(110)", "rev-vdW-DF2": 0.17, "r²SCAN+rVV10": 0.2, "optB88-vdW": 0.16, "RPBE": 0.16}, {"member": "η₂-CuAl(001)", "rev-vdW-DF2": 0.52, "r²SCAN+rVV10": 0.62, "optB88-vdW": 0.54, "RPBE": 0.5}, {"member": "θ-CuAl₂(001)", "rev-vdW-DF2": 0.44, "r²SCAN+rVV10": 0.56, "optB88-vdW": 0.46, "RPBE": 0.35}, {"member": "θ-CuAl₂(101)", "note": "The top moves an atom of the slab by 0.76 Å, so it doesn't simply lie on the face as that was cut.", "rev-vdW-DF2": 0.25, "r²SCAN+rVV10": 0.18, "optB88-vdW": 0.32, "RPBE": 0.25}], "agreement": {"margin": 0.05, "all methods but RPBE": {"on_each_member's_sign": {"agree": 14, "disagree": 0, "too_close_to_tell": 2}, "on_each_pair's_order": {"agree": 80, "disagree": 0, "too_close_to_tell": 40}}, "all methods": {"on_each_member's_sign": {"agree": 13, "disagree": 0, "too_close_to_tell": 3}, "on_each_pair's_order": {"agree": 75, "disagree": 5, "too_close_to_tell": 40}}, "r²SCAN+rVV10 against rev-vdW-DF2": {"on_each_member's_sign": {"agree": 14, "disagree": 0, "too_close_to_tell": 2}, "on_each_pair's_order": {"agree": 85, "disagree": 0, "too_close_to_tell": 35}, "mean_difference": 0.0269, "mean_absolute_difference_as_percent_of_the_mean_size": 20.6, "mean_absolute_difference_in_changes_between_members_as_percent_of_their_mean_size": 37.7}, "optB88-vdW against rev-vdW-DF2": {"on_each_member's_sign": {"agree": 15, "disagree": 0, "too_close_to_tell": 1}, "on_each_pair's_order": {"agree": 94, "disagree": 0, "too_close_to_tell": 26}, "mean_difference": 0.0144, "mean_absolute_difference_as_percent_of_the_mean_size": 9.4, "mean_absolute_difference_in_changes_between_members_as_percent_of_their_mean_size": 15.9}, "RPBE against rev-vdW-DF2": {"on_each_member's_sign": {"agree": 14, "disagree": 0, "too_close_to_tell": 2}, "on_each_pair's_order": {"agree": 87, "disagree": 0, "too_close_to_tell": 33}, "mean_difference": -0.0312, "mean_absolute_difference_as_percent_of_the_mean_size": 17.9, "mean_absolute_difference_in_changes_between_members_as_percent_of_their_mean_size": 29.5}}}]}